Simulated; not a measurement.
{"formula": "CaZrO3", "space_group": "Pm-3m", "property": "relaxed structure and ground state", "method": {"name": "RPBE", "program": "dft", "in_general": "The crystal is relaxed with density functional theory in a plane-wave PAW code, using RPBE, a GGA functional, with spin. DFT starts from a learned potential's guess (PET-MAD or PET-OMat) where that lies near the starting structure, and from the starting structure too where the guess goes far. A few collinear magnetic orders are tried wherever a moment survives, and the relaxation keeps the starting symmetry unless such an order lowers it. All this is at 0 K, for perfectly ordered crystals, without zero-point energy, spin–orbit coupling, a Hubbard U or long-range dispersion forces."}, "values": {"volume_Å3_per_atom": 14.47, "density_g_per_cm3": 4.12, "formation_energy_eV_per_atom": -2.956, "band_gap_eV": 3.32, "least_direct_gap_eV": 3.67, "magnetic_order": "none"}, "structure": {"cell": {"a": 4.167}, "sites": [["Ca", "1a", 0, 0, 0], ["Zr", "1b", 0.5, 0.5, 0.5], ["O", "3c", 0, 0.5, 0.5]], "relaxed_in": "RPBE", "starting_structure": "a calculated one from the Materials Project", "before_relaxation": {"space_group": "Pm-3m", "cell": {"a": 4.137}, "sites": [["Ca", "1a", 0, 0, 0], ["Zr", "1b", 0.5, 0.5, 0.5], ["O", "3c", 0, 0.5, 0.5]]}}, "notes_on_the_results": {"notes": ["Relaxed CaZrO₃: space group Pm-3m, 5 atoms in the primitive cell, 14.47 Å³ per atom, 4.12 g/cm³", "Neighbours: Ca has 12 O at 2.95 Å [CaO₁₂ cuboctahedron]. Zr has 6 O at 2.08 Å [ZrO₆ octahedron]. O has 2 Zr at 2.08 Å (180° apart) and 4 Ca at 2.95 Å. The shortest Ca–Zr distance is 3.61 Å.", "Formation energy: −2.956 eV per atom, from fcc Ca (space group Fm-3m), hcp Zr (space group P6_3/mmc) and O₂ molecules.", "Magnetism: no moments survive from a start with parallel spins.", "Band gap (RPBE): 3.32 eV, indirect, from R to Γ. The least direct gap is 3.67 eV, at Γ."], "on_the_method": {"caveats": ["At room temperature the crystal is orthorhombic, so a measurement may be of that form and not of this one."]}}, "run_times": {"this_calculation": ["The learned potential PET-MAD, first guess at the structure, which DFT may not use (5 atoms): 21 s on 4 vCPUs (AMD EPYC).", "RPBE single point, 2 runs (5 atoms): 6 s (128 k-points, spin-polarised) and 6 s (500 k-points) on 4 vCPUs (Intel Xeon).", "RPBE relaxation (5 atoms, 128 k-points, 5 steps): 9 s on 4 vCPUs (Intel Xeon).", "RPBE single point with band energies, 2 runs (5 atoms, 128 k-points): 5 s (bands at 4 k-points) and 7 s (bands at 49 k-points) on 4 vCPUs (Intel Xeon).", "Together these used 3.6 vCPU-minutes."]}}